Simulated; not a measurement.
{"formula": "Ca3SiN3H", "space_group": "C2/c", "property": "refractive index and optical absorption", "method": {"name": "r²SCAN by independent particles, moved to HSE06's gap, without excitons, local fields, phonons or spin–orbit coupling", "program": "dft", "known_error": "In our tests on 54 crystals with direct gaps over 1.2 eV, it missed the refractive index measured below the gap by 3% on average, while Abbe numbers were about a quarter too high, and absorption near the edge was often only half the measured."}, "notes": ["The onsets share the error of HSE06's gap. In our tests on 150 semiconductors to which it gave 1 to 4 eV, HSE06 missed the measured gap by 0.3 eV on average, and was up to about 1 eV too narrow in ionic ones.", "Coordinates of k are in the reciprocal axes of the conventional cell.", "The remaining notes are on the crystal's structure and ground state.", "The gap in r²SCAN is typically 20 to 30% too narrow, by our tests."], "values": {"refractive_index_at_long_wavelengths": 2.12, "electronic_permittivity": 4.5, "refractive_index_at_589_nm": 2.2, "refractive_index_at_589_nm_by_polarisation": {"at 22° from a": 2.17, "at 20° from c": 2.21, "along b": 2.23}, "birefringence_at_long_wavelengths": 0.053, "birefringence_at_589_nm": 0.063, "abbe_number": 18, "onset_of_direct_absorption_at_1_per_μm_eV": 3.72, "onset_above_band_gap_eV": 0.19, "onset_of_direct_absorption_at_10_per_μm_eV": 4.02, "direct_absorption_at_589_nm_per_μm": 0, "efficiency_of_an_ideal_solar_cell_0.5_μm_thick_by_direct_absorption_percent": 0.5}, "structure": {"cell": {"a": 5.224, "b": 10.411, "c": 16.331, "beta": 91.37}, "sites": [["Ca", "8f", 0.2352, 0.0103, 0.313], ["Ca", "8f", 0.2349, 0.3142, 0.8694], ["Ca", "8f", 0.2403, 0.3934, 0.4749], ["Si", "8f", 0.2365, 0.3032, 0.3105], ["N", "4e", 0, 0.2297, 0.25], ["N", "4e", 0, 0.7926, 0.25], ["N", "8f", 0.1977, 0.4658, 0.3352], ["N", "8f", 0.2366, 0.2943, 0.6027], ["H", "8f", 0.2354, 0.1041, 0.9702]], "relaxed_in": "r²SCAN", "starting_structure": "a calculated one from the Open Quantum Materials Database"}, "ground_state": {"method": "r²SCAN", "program": "dft", "energy_above_hull_meV_per_atom": 0, "magnetic_order": "none"}, "notes_on_the_results": {"notes": ["Every transition is moved up by 0.70 eV, which makes the least direct gap 3.66 eV, as in HSE06. The band gap in HSE06 is 3.53 eV, and without phonons nothing is absorbed between the two.", "The transition across r²SCAN's least direct gap, at a point near k = (0.55, 0, −0.09), is weak: its Kane energy 2|p|²/m is 0.02 eV, as a mean over polarisations. The first transition at that point whose mean Kane energy is 1 eV or more lies 1.95 eV higher.", "Some polarisation reaches 1 per μm at 3.68 eV, and at 3.90 eV all of them do, a spread of 0.21 eV. The first polarisation lies at 33° from c and the last at 28° from c, 60° apart.", "Up to 11 eV, the mean ε₂, smoothed by 0.1 eV, has peaks of 4.9 at 5.9 eV and 5.1 at 7.7 eV."]}, "run_times": {"this_property": ["HSE06 single point with band energies (32 atoms, 30 k-points, bands at 7 k-points): 27 s on 16 vCPUs (AMD EPYC).", "r²SCAN single point with independent-particle optics (32 atoms, 48 k-points, 255 bands, k·p interpolation between the k-points): 56 s on 16 vCPUs (Intel Xeon).", "r²SCAN single point with independent-particle optics (32 atoms, 48 k-points, 1 k-point for the optics, 110 empty bands): 26 s on 16 vCPUs (Intel Xeon).", "Together these used 29 vCPU-minutes."]}}